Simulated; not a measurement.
{"material": "amorphous Fe₆₅B₃₅", "nominal_atomic_percent": {"B": 35.0, "Fe": 65.0}, "how_its_cells_were_made": "The learned potential PET-OMat-S 1.0 cooled 4 melts of about 99 atoms (starting temperature 2400 to 2500 K) at 65 to 70 K/ps, with its pressure corrected to DFT's, to 45% of their starting temperature, and then to 300 K in a few ps. VASP, in r²SCAN at one k-point, with collinear spin from a ferromagnetic start, then relaxed each glass's atoms and volume at 0 K. So fast a quench leaves more disorder than a real glass has, and the composition may really crystallise or unmix.", "cell": "Number 1 of 4. One cell's values scatter about the glass's.", "atoms_in_the_cell": {"B": 34, "Fe": 63}, "structure": {"method": "A learned potential's quench, relaxed in r²SCAN by VASP.", "cubic_cell_side_angstrom": 9.72, "positions_angstrom": {"B": [[1.81, 1.88, 7.03], [1.28, 2.39, 8.63], [2.96, 0.53, 2.1], [7.28, 3.0, 8.13], [9.37, 9.17, 2.86], [8.7, 8.82, 8.38], [4.57, 9.6, 9.06], [7.76, 3.01, 3.18], [9.65, 4.5, 6.3], [7.24, 3.84, 1.72], [4.67, 3.46, 0.17], [3.58, 4.42, 8.91], [6.12, 3.88, 5.69], [2.72, 4.35, 5.49], [1.06, 3.04, 2.24], [9.67, 5.88, 0.5], [9.66, 1.88, 9.46], [9.59, 2.76, 3.5], [5.35, 0.87, 6.12], [6.03, 7.46, 0.8], [4.55, 0.71, 2.86], [3.35, 7.21, 2.32], [1.99, 8.62, 7.78], [5.65, 5.43, 6.45], [1.83, 6.83, 7.57], [7.49, 6.83, 3.43], [6.02, 4.58, 0.41], [3.61, 5.33, 2.67], [4.66, 7.98, 4.9], [2.76, 7.43, 0.69], [4.08, 9.6, 5.5], [4.59, 6.62, 5.83], [7.37, 0.76, 0.84], [0.8, 6.12, 3.71]], "Fe": [[5.47, 3.99, 8.0], [9.25, 7.18, 2.29], [6.51, 2.58, 0.26], [2.13, 5.71, 9.29], [8.01, 1.14, 8.61], [1.67, 6.05, 1.82], [1.63, 1.62, 0.92], [2.04, 0.48, 5.43], [4.42, 5.99, 0.82], [1.0, 0.99, 3.23], [2.89, 3.83, 1.25], [9.66, 5.72, 7.97], [5.33, 6.94, 3.08], [6.99, 2.13, 6.31], [1.79, 4.03, 7.44], [9.17, 4.68, 2.48], [4.47, 8.73, 1.34], [5.34, 8.5, 7.0], [5.88, 9.53, 4.28], [3.78, 2.6, 6.14], [8.2, 1.02, 3.85], [2.58, 9.49, 9.67], [1.84, 4.36, 3.59], [0.96, 8.16, 4.32], [3.72, 7.61, 8.58], [4.54, 4.67, 4.57], [5.98, 6.29, 8.68], [7.03, 5.93, 1.62], [7.26, 8.69, 2.12], [5.48, 2.32, 4.39], [7.45, 9.53, 6.61], [9.45, 0.96, 5.91], [6.37, 1.45, 2.39], [2.94, 6.5, 4.22], [3.36, 8.95, 3.66], [0.24, 8.12, 6.66], [0.84, 7.75, 9.36], [6.58, 8.99, 9.24], [3.42, 0.35, 7.39], [9.3, 9.6, 0.74], [5.58, 1.41, 8.14], [3.17, 2.33, 3.34], [6.51, 6.99, 5.27], [8.3, 8.45, 4.53], [8.86, 6.06, 4.97], [2.92, 7.91, 6.13], [7.76, 7.21, 7.29], [8.77, 2.3, 1.49], [8.45, 3.43, 5.05], [9.3, 2.94, 7.57], [0.71, 0.42, 8.1], [1.34, 5.88, 5.79], [0.63, 3.91, 0.24], [7.59, 4.74, 6.87], [4.39, 1.49, 0.88], [5.12, 3.9, 2.25], [1.61, 8.67, 2.01], [3.59, 5.5, 7.09], [1.17, 2.92, 5.32], [8.14, 7.24, 9.71], [8.03, 4.54, 9.46], [3.26, 2.35, 8.69], [6.89, 4.81, 3.84]]}}, "density": {"method": "The volume that VASP's r²SCAN gave after the learned potential's quench.", "known_error": "Against 31 measured amorphous metals it was 3% high on average, and its root-mean-square error in a change was 9%.", "g_per_cm3": 7.03}}